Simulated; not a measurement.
{"formula": "Tl2NiMn2O6", "space_group": "R-3", "property": "magnetic ordering temperature, exchange couplings and magnons", "method": {"name": "r²SCAN+U+rVV10 (U = 2.4 eV on Ni and 1.7 eV on Mn) fit to collinear orders' energies, with a classical Monte Carlo", "program": "The DFT code and UppASD 6.0.2", "known_error": "On oxides and fluorides with a U it was mostly too low, and came within a quarter of the measured ordering temperature for 7 of 9 in our first test but only 1 of 11 in a second, where it gave 0.1 to 2 times the measured one, and it was far too high for a ferromagnetic iodide."}, "notes": ["These values belong to the calculated collinear order, which may well not be the real one, and another order would have others.", "The couplings are from the energies of collinear orders, with the relaxed crystal held. 14 runs were made, in cells of up to 22 atoms. The k-meshes have 36 to 64 points.", "The Curie–Weiss temperature is much rougher than an ordering temperature, and can have the wrong sign where couplings compete.", "A coupling's neighbours are the number of such pairs that an atom of its first site has, on average.", "With a U the couplings and magnons may still be too strong. Classical spins order too low, which can hide that in the temperature.", "The values leave out spin–orbit coupling.", "The remaining notes are on the crystal's structure and ground state.", "In our tests on oxides, the gap in r²SCAN with a U missed measured ones by 0.5 eV on average, and was about as often too wide as too narrow.", "r²SCAN+U+rVV10 can choose the wrong magnetic order, or give one to a crystal that really has none."], "caution": "Some of these results are doubtful; see the notes after them.", "values": {"curie_temperature_K": 21, "mean_field_temperature_K": 112, "curie_weiss_temperature_K": -23, "model_keeps_the_order": true, "magnon_bandwidth_meV": 30, "mean_spins_with_what_they_induce_μB": {"Ni": 2.0, "Mn": 3.0}, "chief_couplings": [{"pair": "Ni–Mn", "distance_Å": 2.89, "neighbours": 6, "spins": "opposed", "J_meV": -6.79}, {"pair": "Ni–Mn", "distance_Å": 5.77, "neighbours": 6, "spins": "opposed", "J_meV": 1.75}, {"pair": "Mn–Mn", "distance_Å": 2.89, "neighbours": 3, "spins": "parallel", "J_meV": 4.82}, {"pair": "Mn–Mn", "distance_Å": 5.77, "neighbours": 3, "spins": "parallel", "J_meV": -0.49}]}, "structure": {"cell": {"a": 4.997, "c": 22.272}, "sites": [["Tl", "6c", 0, 0, 0.1275], ["Ni", "3a", 0, 0, 0], ["Mn", "6c", 0, 0, 0.3333], ["O", "18f", 0, 0.3545, 0.9542]], "relaxed_in": "r²SCAN+U+rVV10 (U = 2.4 eV on Ni and 1.7 eV on Mn)", "starting_structure": "a calculated one, made by putting other elements into a structure from the Materials Project or the Crystallography Open Database and relaxing it with the learned potential PET-OMat"}, "ground_state": {"method": "r²SCAN+U+rVV10", "program": "dft", "energy_above_hull_meV_per_atom": 8, "magnetic_order": "ferrimagnetic", "kind_of_order_is_decided_in_this_method": false}, "notes_on_the_results": {"notes": ["They are fitted to E = −Σ J e·e over pairs of unit vectors, so a positive J favours parallel spins. There are 7 couplings, out to 7.4 Å, which take in those of longer bonds. Of the couplings, 3 are too small to tell from none, and taken as none. The fit has no separate term for one bond within that reach, at 7.42 Å, so its coupling is either missing or taken in by others. The fit misses the energies by 0.04 meV per spin, where those energies span 25 meV per spin.", "All of one atom's couplings add up to: Ni +30.2, Mn +28.1 meV. In such a sum each counts as positive where it favours this order. In the model, parallel spins lie 20 meV per spin above this order, with the structure held.", "In the model this order is stable against every small turn, so no spiral, canting or other order lies lower.", "In one direction its order has next to no stiffness, since its layers or chains are hardly coupled or since couplings cancel, and a lone layer or chain of such spins never quite orders. So the Monte Carlo's figure is only an estimate: the temperature at which the order spreads across the finite sample that was simulated, or across one of its layers. Whether and where the real crystal orders would depend on its anisotropy and on quantum fluctuations, which are left out. In a ferrimagnet the Curie–Weiss temperature describes only the susceptibility far above the transition, and says little about the transition itself.", "The magnons are from linear spin-wave theory without anisotropy, and some spins twist almost freely, at least in one direction, so no stiffness is given for the long waves.", "With the same couplings, quantum spins that all had one S would have mean-field and Curie–Weiss temperatures (S + 1)/S times as large as these classical ones. But the model's moments differ in size, and if the real spins do too, no such factor holds.", "The remaining notes are on the crystal's structure and ground state.", "The magnetic order is undecided, since the lowest states are too close to rank with confidence.", "The gap depends on the order: in r²SCAN+U+rVV10 and on the same k-points, another state, with opposed spins and no net moment, has a gap that is 0.15 eV wider."]}, "run_times": {"this_property": ["r²SCAN+U+rVV10 single point, 3 runs (11 atoms, 64 k-points, spin-polarised): 14 to 23 s each on 4 vCPUs (Intel Xeon), summing to 51 s.", "r²SCAN+U+rVV10 single point, 11 runs (22 atoms, spin-polarised): from 8 s (49 k-points) to 28 s (36 k-points) on 16 vCPUs (Intel Xeon), summing to 3.3 min.", "UppASD, classical Heisenberg Monte Carlo temperature scan with the model's ground state and spin waves (3 spins and 18 couplings per cell, supercells of some thousands of spins): 45 s on 16 vCPUs (AMD EPYC).", "Together these used 69 vCPU-minutes."]}}